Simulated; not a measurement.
{"material": "amorphous Ta₅₀N₂₈B₂₂", "nominal_atomic_percent": {"B": 22.0, "N": 28.0, "Ta": 50.0}, "how_its_cells_were_made": "The learned potential PET-MAD-S 1.6 cooled 6 melts of about 100 atoms (starting temperature 4400 to 4500 K) at 120 K/ps, with its pressure corrected to DFT's, to 45% of their starting temperature, and then to 300 K in a few ps. VASP, in r²SCAN at one k-point, without spin, then relaxed each glass's atoms and volume at 0 K. Springs keep nitrogen atoms from pairing while a cell is hot, so a real melt might lose that nitrogen as gas. So fast a quench leaves more disorder than a real glass has, and the composition may really crystallise or unmix.", "cells": 6, "density": {"method": "The volume that VASP's r²SCAN gave after the learned potential's quench.", "known_error": "Against 31 measured amorphous metals it was 3% high on average, and its root-mean-square error in a change was 9%.", "g_per_cm3": 13.1}, "resistivity": {"method": "Calculated by the Kubo–Greenwood formula, in r²SCAN without spin, by our plane-wave PAW DFT code, at 500 eV on a shifted 3×3×3 mesh. The formula's delta function is broadened to a half-width of 0.1 eV at 1/e of its height. The cells' conductivities are averaged over the axes and then over the cells. The structure is VASP's relaxed one, with no thermal motion, so the temperature enters only by the Fermi function. Spin–orbit coupling, localisation beyond the cell, and a real sample's impurities, voids and surfaces are left out.", "known_error": "It narrowly missed our bar on 93 measured amorphous metals with under 40% of Mn, Fe and Co. It was about 10% low on average, and the root-mean-square error of the logarithm was 26% (32% among films), against 53% for one constant. By a split made afterwards, the 71 that are based on transition metals give 21% against 28%, with 83% of clearly different pairs in the right order, where our bar is 85%. All ten that measure over 300 µΩ cm came out at 0.4 to 0.7 of that. Only one of the 93 held nitrogen, and none was a boride or phosphide of an early transition metal.", "numerical_tests": "In tests on other cells, a 4×4×4 mesh moved seven resistivities by −2 to +7%. In PBEsol, 200 atoms moved three glasses' by about 1%, and raised a better conductor's by 19%. Our own sum on VASP's matrix elements agreed within 3% in three cells, in r²SCAN and PBEsol.", "cautions": ["Some of these results are doubtful; see the notes after them."], "at_300_k_microohm_cm": 271.0, "its_standard_error_over_the_cells": 9.0, "by_cell_microohm_cm": {"1": 260.0, "2": 266.0, "3": 306.0, "4": 249.0, "5": 256.0, "6": 296.0}, "at_other_broadenings_microohm_cm": {"0.05 eV": 318.0, "0.2 eV": 240.0, "0.4 eV": 227.0}, "notes_on_the_results": {"cautions": ["In cells 1, 2, 3, 4, 5 and 6, the program found no broadening at which the conductivity is level at 300 K.", "The ten checked alloys that were calculated at over 200 µΩ cm came out at 0.5 to 1.4 of their measured values, and mostly too low."]}}, "thermal_conductivity": {"method": "The electrons' part is from the same Kubo–Greenwood sums, in r²SCAN without spin, by our plane-wave PAW DFT code. The vibrations' part is by the harmonic theory of Allen and Feldman, in r²SCAN without spin, by our plane-wave PAW DFT code. That relaxed the atoms of cells 1 and 2 again, and found the force constants by perturbation theory, at 500 eV and Γ with the levels smeared by 0.2 eV. They were interpolated to 4×4×4 wavevectors, and the theory's delta function was given a standard deviation of 0.8 to 0.85 meV. The structure is frozen at every temperature. Anharmonicity and the long free paths of sound waves are left out.", "known_error": "It failed our check on 17 totals from laboratories, with a root-mean-square error of the logarithm of 44%, against 42% for a guess from one resistivity for all. Without one paper's three Fe–Sn films, whose values are indirect, those are 27 and 39%. By a split made afterwards, the seven non-magnetic ones, all bulk glasses of Zr or Pd, give 9 and 15%, but are too few to judge by. The electrons' part has the resistivity's error. In five non-magnetic glasses the vibrations' part was 0.4 to 0.8 of what the measured total leaves after the Wiedemann–Franz law. Only room temperature was compared.", "cautions": ["Some of these results are doubtful; see the notes after them."], "total_at_300_k_w_per_m_k": 3.36, "electrons_part_at_300_k_w_per_m_k": 2.84, "their_lorenz_number_v2_per_k2": 2.57e-08, "vibrations_part_at_300_k_w_per_m_k": 0.51, "total_by_temperature_w_per_m_k": {"100 K": 1.27, "150 K": 1.81, "200 K": 2.33, "250 K": 2.85, "300 K": 3.36, "400 K": 4.36, "500 K": 5.36, "600 K": 6.38}, "notes_on_the_results": {"cautions": ["In cell 2, some interpolated modes away from Γ are imaginary, and are left out."]}}, "thermopower": {"method": "The same Kubo–Greenwood sums, in r²SCAN without spin, by our plane-wave PAW DFT code.", "known_error": "It isn't converged in the mesh or the broadening, and halving or doubling that flipped its sign in about a third of 270 alloys. In three papers' nine glasses, eight of them based on Ca or Ga, its sign was right, and its root-mean-square error was 4 µV/K, against 6 for guessing zero. It didn't follow their changes with composition.", "at_300_k_microvolt_per_k": -5.5, "its_standard_error_over_the_cells": 3.0, "at_other_broadenings_microvolt_per_k": {"0.05 eV": -11.3, "0.2 eV": -1.9}}, "density_of_states": {"method": "Our sums over the same levels, in r²SCAN without spin, by our plane-wave PAW DFT code, each broadened by exp(−x²/s²) with s = 0.15 eV, and counting both spins.", "known_error": "It wasn't checked against measurements. A measured Sommerfeld coefficient is larger than the bare one, by the electrons' coupling to vibrations and spins.", "at_the_fermi_level_per_ev_and_atom": 0.31, "bare_sommerfeld_coefficient_mj_per_k2_and_mole_of_atoms": 0.73, "by_depth_below_the_fermi_level_per_ev_and_atom": {"0.5 eV": 0.37, "1 eV": 0.38, "1.5 eV": 0.43, "2 eV": 0.45, "2.5 eV": 0.45, "3 eV": 0.47, "3.5 eV": 0.46, "4 eV": 0.45, "4.5 eV": 0.46, "5 eV": 0.49, "5.5 eV": 0.55, "6 eV": 0.56, "6.5 eV": 0.53, "7 eV": 0.45, "7.5 eV": 0.39, "8 eV": 0.27}}, "thermodynamics": {"method": "Our harmonic sums over the modes of cells 1 and 2, in r²SCAN without spin, by our plane-wave PAW DFT code, at constant volume and with no part for electrons or spins.", "known_error": "They weren't checked against measurements. They leave out anharmonicity, expansion, the glass transition and the configurational entropy.", "heat_capacity_j_per_g_k": {"100 K": 0.0998, "150 K": 0.135, "200 K": 0.162, "250 K": 0.183, "300 K": 0.199, "400 K": 0.219, "500 K": 0.231, "600 K": 0.239}, "vibrational_entropy_at_300_k_j_per_k_and_mole_of_atoms": 22.8, "zero_point_energy_mev_per_atom": 63.9}, "run_times": ["r²SCAN ground state and Kubo–Greenwood sums in our DFT code, 6 runs (100 atoms): 126 to 150 s each on 16 vCPUs (AMD EPYC).", "r²SCAN relaxation, perturbation theory and Allen–Feldman sums in our DFT code, 2 runs (100 atoms): 419 to 420 s each on 16 vCPUs (AMD EPYC)."]}